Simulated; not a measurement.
{"formula": "Li2ZrF6", "space_group": "P-31m", "property": "a calculation that gave no result", "of": "relaxed structure and ground state", "method": {"name": "AM05", "program": "VASP 6.6.1", "in_general": "The crystal is relaxed with density functional theory in VASP, a plane-wave PAW code, using AM05, a GGA functional, with spin. DFT starts from a learned potential's guess (PET-MAD or PET-OMat) where that lies near the starting structure, and from the starting structure too where the guess goes far. A few collinear magnetic orders are tried wherever a moment survives, and the relaxation keeps the starting symmetry unless such an order lowers it. All this is at 0 K, for perfectly ordered crystals, without zero-point energy, spin–orbit coupling, a Hubbard U or long-range dispersion forces. VASP gives the energies, forces and stresses, and our own optimiser moves the atoms and the cell, with the stress corrected for the finite cutoff."}, "notes": ["Its times may leave out other runs that it had begun."], "structure": {"relaxed_in": null, "starting_structure": "a measured one from the Crystallography Open Database", "before_relaxation": {"space_group": "P-31m", "cell": {"a": 4.973, "c": 4.658}, "sites": [["Li", "2c", "1/3", "2/3", 0], ["Zr", "1b", 0, 0, 0.5], ["F", "6k", 0.3276, 0, 0.245]]}}, "notes_on_the_results": {"notes": ["The electrons did not reach self-consistency."]}, "run_times": {"this_calculation": ["VASP, AM05 single point, with its SCF unconverged, 2 runs (9 atoms, 4×4×4 k-mesh, spin-polarised, light settings): 5.2 to 6.8 min each on 16 vCPUs.", "VASP, check of an input that wasn't run, unfinished: 1 s on 16 vCPUs (Intel Xeon).", "Together these used 3.2 vCPU-hours."]}}